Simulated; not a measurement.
{"material": "amorphous B₅₅Si₂₈H₁₇ at 1.849 g/cm³", "nominal_atomic_percent": {"B": 55.0, "H": 17.0, "Si": 28.0}, "how_its_cells_were_made": "Learned potentials (NEPs) cooled 6 melts of about 112 atoms (starting temperature 2100 to 2300 K) at 4.7 to 18 K/ps, at the stated density. Of several coolings of each, the amorphous one of lowest energy was annealed by the learned potential PET-MAD. The amorphous ones were 6 from NEP89. VASP, in r²SCAN+rVV10 without spin, then relaxed each glass's atoms at 0 K. Springs hindered gas molecules from forming while it was hot. The density is an input. So fast a quench leaves far more dangling bonds than a real film has, and the composition may really crystallise or unmix.", "cell": "Number 3 of 6. One cell's values scatter about the glass's.", "atoms_in_the_cell": {"B": 61, "H": 19, "Si": 31}, "structure": {"method": "A learned potential's quench, last relaxed in r²SCAN+rVV10 by our DFT code.", "cubic_cell_side_angstrom": 11.164, "positions_angstrom": {"B": [[2.2, 4.58, 2.6], [1.25, 3.4, 5.72], [9.02, 3.95, 8.24], [2.49, 10.4, 5.38], [10.86, 8.52, 7.11], [10.17, 10.14, 7.5], [1.29, 9.4, 4.66], [0.16, 9.4, 8.57], [10.36, 5.6, 0.45], [8.99, 2.43, 9.12], [8.14, 3.96, 9.81], [1.75, 10.22, 8.36], [1.84, 7.01, 0.95], [7.94, 8.53, 1.15], [0.14, 5.35, 10.24], [2.46, 8.72, 5.77], [7.53, 9.65, 9.71], [1.69, 0.2, 6.82], [1.6, 8.52, 7.52], [0.85, 11.02, 5.18], [6.08, 2.27, 8.59], [0.1, 4.11, 0.43], [1.81, 5.1, 5.76], [5.87, 9.09, 9.72], [6.21, 3.79, 7.64], [1.16, 4.31, 7.21], [1.64, 6.23, 10.36], [7.21, 7.93, 9.63], [0.37, 4.75, 2.13], [7.83, 3.87, 6.91], [1.8, 4.37, 10.9], [0.22, 6.89, 11.12], [8.69, 2.43, 7.35], [6.58, 9.71, 1.26], [1.46, 3.59, 1.36], [0.24, 11.13, 8.21], [6.45, 3.79, 9.43], [7.47, 7.16, 0.07], [7.47, 4.81, 8.35], [0.08, 6.52, 1.68], [8.54, 8.53, 10.63], [11.01, 0.17, 6.51], [1.46, 6.18, 2.63], [7.95, 10.03, 0.19], [3.02, 5.71, 0.1], [2.7, 3.67, 7.99], [3.08, 5.9, 1.89], [0.75, 8.17, 5.8], [3.55, 5.49, 5.83], [5.26, 9.11, 0.22], [2.5, 5.38, 7.32], [3.08, 4.31, 1.14], [7.71, 1.38, 8.39], [5.82, 7.56, 10.63], [10.93, 3.04, 5.11], [10.82, 9.69, 5.66], [6.95, 2.27, 7.03], [6.27, 7.98, 1.11], [7.36, 2.33, 9.9], [2.79, 9.89, 7.04], [6.31, 10.4, 10.8]], "H": [[1.42, 2.4, 1.52], [10.6, 3.13, 0.25], [3.37, 10.89, 4.75], [8.68, 8.4, 2.09], [5.64, 4.23, 10.19], [6.36, 10.3, 2.28], [0.7, 0.64, 4.29], [2.18, 8.15, 0.97], [5.15, 9.25, 8.78], [1.23, 9.16, 3.49], [5.86, 0.32, 10.66], [7.18, 1.88, 10.98], [4.03, 3.59, 1.09], [8.83, 10.94, 0.43], [8.05, 4.39, 5.86], [4.12, 9.29, 0.49], [5.73, 7.5, 2.18], [3.92, 9.98, 7.4], [2.41, 10.4, 9.35]], "Si": [[4.37, 4.95, 8.02], [3.92, 2.12, 8.71], [7.46, 6.82, 8.03], [5.23, 4.31, 5.72], [8.51, 7.26, 5.02], [10.28, 4.2, 3.62], [9.86, 6.58, 3.22], [8.22, 10.58, 8.11], [8.4, 5.32, 0.26], [6.3, 1.07, 5.49], [0.79, 6.45, 4.62], [8.98, 9.56, 4.83], [4.59, 6.61, 3.11], [4.38, 2.27, 4.99], [3.96, 7.42, 5.26], [6.52, 5.61, 4.16], [6.91, 10.08, 6.22], [2.69, 1.99, 6.61], [10.71, 5.0, 8.25], [2.39, 6.98, 8.62], [8.29, 0.54, 4.38], [9.66, 6.92, 7.16], [1.92, 2.8, 9.67], [10.9, 1.54, 9.46], [10.55, 10.79, 10.85], [8.24, 4.81, 2.68], [6.2, 7.77, 6.15], [9.82, 1.62, 5.9], [4.33, 6.46, 9.89], [10.55, 8.51, 10.28], [2.74, 3.88, 4.37]]}}, "density": {"method": "It's an input.", "g_per_cm3": 1.85}, "pressure": {"method": "The static pressure at that density, in r²SCAN+rVV10 by our DFT code.", "known_error": "It was within 1.5 GPa of VASP's in 19 films. It depends on the quench, and isn't a prediction of a deposited film's stress.", "gpa": -1.9}, "thermal_conductivity": {"method": "Calculated by the harmonic theory of Allen and Feldman, in r²SCAN+rVV10 without spin, by our plane-wave PAW DFT code. That relaxed the cell's atoms again at its volume, to 0.003 eV/Å, and found its force constants by perturbation theory, at 500 eV and the k-point (¼, ¼, ¼). They were interpolated to 4×4×4 wavevectors, with the long-ranged forces of the Born charges. A mode's diffusivity sums its couplings to the others by the heat flux, and we gave that sum's delta function a Gaussian's standard deviation of 1.8 meV, which is four spacings of the lower half of the modes. The modes have Bose–Einstein statistics, and the structure is frozen at every temperature. Anharmonicity, the long free paths of sound waves, any electrons' heat and a film's interfaces are left out.", "known_error": "It failed its check, and can read far too low. For 17 films of silicon nitride, silicon and carbon at room temperature, it gave a median 0.7 of the measured value, and 0.4 to 1.0 for eight in ten. It told them apart no better than one constant does. Hydrogenated silicon came out at a third of the measured value, and a bulk diamond-like carbon at under a tenth. Three carbon films read 0.8 to 1.5 at room temperature, and 0.4 to 0.9 at 100 K.", "cautions": ["Some of these results are doubtful; see the notes after them."], "at_300_k_w_per_m_k": 0.547, "along_x_y_and_z_at_300_k_w_per_m_k": [0.603, 0.551, 0.487], "by_temperature_w_per_m_k": {"100 K": 0.288, "150 K": 0.402, "200 K": 0.473, "250 K": 0.517, "300 K": 0.547, "400 K": 0.582, "500 K": 0.602, "600 K": 0.613}, "notes_on_the_results": {"cautions": ["In this cell, halving or doubling the Gaussian changes the value at 100 K by 11%."]}}, "dielectric_response": {"method": "Perturbation theory in r²SCAN+rVV10 by our DFT code, on a shifted 2×2×2 mesh, with the ions' part from the harmonic modes at Γ. One soft mode can dominate that part in a cell.", "known_error": "These weren't checked against measurements, and defect levels in a quenched cell's gap can inflate them. In 16 cells the electronic constant was a median 7% above that of a method in VASP, and the static one 11%.", "electronic_dielectric_constant": 9.83, "static_dielectric_constant": 11.8, "mean_born_charges_e": {"B": -0.27, "H": -0.38, "Si": 0.76}}, "run_times": ["r²SCAN+rVV10 relaxation, perturbation theory with a field and Allen–Feldman sums in our DFT code (111 atoms): 679 s on 16 vCPUs (AMD EPYC)."]}